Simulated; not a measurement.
{"step": "SiH3Cl* → SiH3* + Cl*", "covered_by": "CH3O*, 12 in the cell, or 7.9 a nm²", "face": "TaSi₂(10-12)", "about": "Part of a network of reactions for the thermal atomic layer deposition of TaSi2 on itself. The slab was cut from the crystal at rev-vdW-DF2's lattice (a = 4.800, c = 6.586 Å), and is 7.6 Å thick, with its lowest 52% of atoms held and Si outermost. In rev-vdW-DF2 it had the lowest surface energy of 24 endings of 6 low-index faces that aren't polar, each in its smallest cell, at chemical potentials midway between those of the film's equilibria with its two neighbouring solids. In rev-vdW-DF2's tests of this slab with Cl, CO and an adatom, a finer k-mesh than the energies' moved an energy of adsorption by up to 0.009 eV (0.6%), a wider cell (where the site was the same) by 0.01 eV (0.7%), and more held layers by 0.06 eV (3.8%), where the percentages are of those energies' mean size.", "method": "Plane-wave PAW DFT in our DFT code. rev-vdW-DF2 made the structures and vibrations, from starts that learned potentials proposed, and r²SCAN+rVV10, optB88-vdW and RPBE are single points on those structures. optB88-vdW is close kin to rev-vdW-DF2, so their agreement shows little. RPBE has no dispersion, so it binds large fragments too weakly, to the slab and to each other. A star marks what is adsorbed. Energies are electronic, with no zero-point energy unless they say so. PET-MAD ran with D3 dispersion. The slab is Ta27Si60, with its lowest 45 atoms held, in a cell of 1.53 nm² by 25 Å, with a dipole correction. Its k-mesh is 2×2 shifted for structures and 3×3 shifted for energies, which are extrapolated from a Gaussian smearing of 0.2 eV. Each energy had a search for lower electronic states. rev-vdW-DF2's also tested for a magnet, and the other methods have spin only where it found one. In a bond or a structure the slab's atoms are marked (s) and the layer's (l), and z is from the slab's highest atom under the layer alone. Atoms count as bonded within 1.22 times the sum of their covalent radii plus 0.1 Å, and hollows of different stacking aren't told apart. Wavenumbers are with the slab held still, so by the reduced mass the stretch of a bond to one of its atoms is too low, by up to about half where that atom is much the lighter. The layer is held still too, so the stretch of a heavy atom's bond to one of its light atoms can be several times too low. The layer's copies are spectators, and whatever the equation names is added to them. Every structure has that same count, which stay whole on the slab but are arranged anew, and its energy is taken against the layer alone, as its own search arranged it, which needn't be the lowest way. What is added can squeeze the spectators into the rest of a small cell, which can cost more than on a wide face at this coverage. Only a metal atom that is added, bare or in a complex, may bond to spectators, and not if one of its ligands is their like. Any other bond to one counts as another species, and so as another step. Whether such a layer would form, or last at a process's temperature, isn't tested here. Each reactant and product is at its lowest found, in a cell of its own with the whole layer. But SiH3Cl* was sought by landing the free molecule, so a lower form may lie behind a barrier. A path may pass through such a form, and the values still count from the given one.", "the_layer_alone_in_rev-vdW-DF2": {"copies_by_their_bonds": {"O to 1 Si and 1 Ta": 7, "O to 1 Si": 5}, "it_rebuilds_the_face": "It moves atoms of the slab by up to about 1.5 Å."}, "search": "The learned potential PET-MAD began 18 scans and 40 guesses with the bonds half made, tried tops in 64 further arrangements of the spectators, and refined the lowest. DFT tried 3 of its lowest paths, and a lower one may exist. Moves between sites, of the spectators too, are taken to be faster than the step.", "known_errors": ["Against 15 barriers of small molecules on Ru, Rh, Ir and NiAl, derived from measurements (three are those of functionals that match molecular beams, one of them RPBE), the mean absolute error was 0.41 eV (46% of the mean size) in rev-vdW-DF2, 0.50 (55%) in r²SCAN+rVV10, 0.35 (39%) in optB88-vdW and 0.16 (18%) in RPBE. On average rev-vdW-DF2 put the 7 from the gas 0.56 eV (77%) too low, the 5 splittings on the surface 0.29 eV (31%) too low and the 3 recombinations 0.28 eV (22%) too high. In rev-vdW-DF2, 29 differences between them of over 0.2 eV (0.87 on average) were 58% off, and 86% had the right sign. So rev-vdW-DF2 missed our pass mark (0.2 eV and 25%, with differences under 50% off and 85% right in sign). RPBE met it. Trends between faces are barely tested. No measured case had a halogen, a precursor or a large ligand, or was on Mo or a silicide.", "That check is of clean faces. Among spectators only two values were checked, water's binding among O on Ru and CO's barrier to burning among O on Rh (with 0.44 of a layer, against the measured 0.5), and the mean absolute error was 0.18 eV (20% of the mean size) in rev-vdW-DF2, 0.33 (37%) in r²SCAN+rVV10, 0.18 (21%) in optB88-vdW and 0.27 (30%) in RPBE. These are too few for a pass.", "A lower arrangement may exist. A fragment that is no step's reactant has seldom had such a start.", "Of 161 random states and tops on covered faces, a search twice as long from another seed found one lower by over 0.1 eV for 29 (18%), by 1.12 eV at most, and only a higher one for 25. It found one for 1 of the 2 that had none.", "In 14 random cases with no spin in the narrower cells, VASP's r²SCAN+rVV10 gave the saddles' heights over their two ends within 0.008 eV of this program's on average (1.0% of their mean size), and 0.04 eV at worst."], "outcome": "On the lowest proposed path DFT found no saddle, and its products relaxed straight back to the reactants. The path may rise further, so the barrier is a lower bound for it. The top is no stationary point: DFT relaxed it with its reacting coordinates held where PET-MAD's path was highest, and with springs on any other bond within the adsorbate that was about to part.", "top_above_the_reactants_eV": {"covered": {"rev-vdW-DF2": 0.37, "r²SCAN+rVV10": 0.51, "optB88-vdW": 0.35, "RPBE": 0.38, "range": "0.16 eV, 40% of their mean size (0.16 eV without RPBE)"}, "clean": {"rev-vdW-DF2": 0.25, "r²SCAN+rVV10": 0.27, "optB88-vdW": 0.3, "RPBE": 0.27}}, "top_above_the_free_molecule_eV": {"covered": {"r²SCAN+rVV10": -0.29, "optB88-vdW": 0.03, "RPBE": 1.32, "signs": "differ, but only by RPBE's"}, "clean": {"rev-vdW-DF2": -0.71, "r²SCAN+rVV10": -0.76, "optB88-vdW": -0.5, "RPBE": 0.08}}, "top_above_the_products_eV": {"covered": {"rev-vdW-DF2": 0.54, "r²SCAN+rVV10": 0.34, "optB88-vdW": 0.79, "RPBE": 0.5, "range": "0.45 eV, 83% of their mean size (0.45 eV without RPBE)"}, "clean": {"rev-vdW-DF2": 0.77, "r²SCAN+rVV10": 0.88, "optB88-vdW": 0.9, "RPBE": 0.68}}, "reaction_energy_eV": {"covered": {"rev-vdW-DF2": -0.17, "r²SCAN+rVV10": 0.17, "optB88-vdW": -0.45, "RPBE": -0.11, "range": "0.62 eV, 276% of their mean size (0.62 eV without RPBE)", "signs": "differ"}, "clean": {"rev-vdW-DF2": -0.52, "r²SCAN+rVV10": -0.61, "optB88-vdW": -0.6, "RPBE": -0.4}}, "rates": {"about": "By transition-state theory, at kT/h over the highest in free energy of the top and the two sides, with no tunnelling, diffusion or count of equivalent paths. Where two fragments meet, a constant is per site, and is to be multiplied by both coverages. The adsorbate's atoms vibrate harmonically on a rigid slab, with imaginary modes and those under 50 cm⁻¹ raised to that, which understates the entropy of what is loosely bound. They leave out the layer's own vibrations and the entropy of its arrangements.", "°C": [200, 300, 400], "forward": {"rev-vdW-DF2_zero_point_change_to_the_top_eV": -0.01, "rev-vdW-DF2_prefactor_over_the_top_at_300_°C_per_s": "6.2e+12", "log10_rate_constant_per_s": {"rev-vdW-DF2": [8.9, 9.6, 10.1], "r²SCAN+rVV10": [7.4, 8.4, 9.0], "optB88-vdW": [9.2, 9.8, 10.3], "RPBE": [8.8, 9.5, 10.0], "range": [1.8, 1.4, 1.3], "range_without_RPBE": [1.8, 1.4, 1.3]}}, "backward": {"rev-vdW-DF2_zero_point_change_to_the_top_eV": -0.01, "rev-vdW-DF2_prefactor_over_the_top_at_300_°C_per_s": "2.5e+12", "log10_rate_constant_per_s": {"rev-vdW-DF2": [6.8, 7.8, 8.4], "r²SCAN+rVV10": [8.9, 9.5, 9.9], "optB88-vdW": [4.1, 5.5, 6.5], "RPBE": [7.3, 8.1, 8.8], "range": [4.8, 4.0, 3.4], "range_without_RPBE": [4.8, 4.0, 3.4]}}, "from_the_gas": {"about": "Of an ideal gas that is trapped at every collision, and then either leaves or takes this step, on 15 sites a nm². It assumes a free way to where the path begins, which may be a ready hole in the layer, so the real chance may be orders of magnitude lower.", "collisions_per_site_and_s_at_10_Pa": [9900.0, 9000.0, 8300.0], "log10_chance_per_collision_if_the_way_in_is_free": {"rev-vdW-DF2": [-4.9, -4.8, -4.7], "r²SCAN+rVV10": [-1.9, -2.3, -2.5], "optB88-vdW": [-5.3, -5.1, -5.0], "RPBE": [-19.0, -16.5, -14.6], "range": [17.1, 14.2, 12.1], "range_without_RPBE": [3.4, 2.8, 2.5]}}}, "in_rev-vdW-DF2": {"apart": {"SiH3Cl*": "Si to 1 Si and 1 Ta; H to 1 Ta; Cl to 1 Ta", "Cl*": "Cl to 1 Si", "SiH3*": "Si to 1 Si"}, "along_the_path": {"before": {"eV_against_the_top_on_the_structures_mesh": -0.26, "parting_Si1–Cl5_Å": 2.35, "bonded": "Si to 1 Si and 1 Ta; H to 1 Ta; Cl to 1 Ta"}, "top": {"eV_against_the_top_on_the_structures_mesh": 0.0, "parting_Si1–Cl5_Å": 3.12, "bonded": "Si to 1 Si and 1 Ta; H to 1 Ta; Cl to 1 Ta"}}, "at_the_top": {"bonds_to_the_slab_Å": {"Si1–Ta(s)": [2.49], "Si1–Si(s)": [2.9], "H2–Ta(s)": [1.92], "Cl5–Ta(s)": [2.53]}, "own_bonds_Å": {"Si1–H2": 1.65, "Si1–H3": 1.51, "Si1–H4": 1.5}, "bader_charge_e": -0.8, "bader_charges_e": {"Si1": 1.67, "H2": -0.54, "H3": -0.65, "H4": -0.64, "Cl5": -0.64}, "work_function_eV": {"the_layer_alone": 3.07, "with_it": 3.24}, "wavenumbers_cm-1": "83 130 136 157 248 322 438 529 683 716 979 1191 1476 2081 2108", "to_the_nearest_spectators_Å": ["H3–H(l) 1.98", "Si1–O(l) 2.84", "Cl5–C(l) 3.02"], "structure_Å": "Si1 0.00 0.00 0.48; H2 -0.39 1.22 -0.56; H3 -1.29 -0.21 1.23; H4 0.93 0.33 1.61; Cl5 1.79 -2.53 0.87; Ta(s) 0.30 0.13 -1.99; Si(s) -2.05 -0.93 -1.36; Ta(s) 1.80 -2.87 -1.64; H(l) -2.88 -1.33 1.60; O(l) 1.23 2.56 0.49; C(l) -0.75 -3.56 2.13"}}, "notes": ["In RPBE the reactant lies above the free molecule at this structure, so barriers and rates from that state mean little there."], "doubts": ["The barrier to getting through the layer from the gas has no estimate here, and may be what limits this step.", "Some of these results are doubtful; see the notes after them."], "notes_on_the_results": {"doubts": ["SiH3Cl*, with the layer, moves an atom of the slab by about 1.55 Å, so it doesn't simply lie on the face as that was cut.", "In rev-vdW-DF2 1 of 7 starts of SiH3Cl* didn't stay as they were. The lowest of those became SiH2Cl* + H*, 0.08 eV above the given state, which may be short-lived.", "On PET-MAD 35 of 112 starts of SiH3Cl* broke up, so it may split where it reaches the slab, as most of those starts put it in a ready hole in the layer. Its state is only the lowest that stayed whole.", "On PET-MAD 7 of 40 starts of SiH3Cl* on the clean face broke up, so it may split as it lands. Its state is only the lowest that stayed whole.", "Cl*, with the layer, moves an atom of the slab by about 1.62 Å, so it doesn't simply lie on the face as that was cut.", "In rev-vdW-DF2 1 of 2 starts of Cl* didn't stay as they were. The lowest of those moved an atom of the surface by 2.2 Å, 0.59 eV below the given state, which may be short-lived.", "SiH3*, with the layer, moves an atom of the slab by about 1.44 Å, so it doesn't simply lie on the face as that was cut.", "The top, with the layer, moves an atom of the slab by about 1.52 Å, so it doesn't simply lie on the face as that was cut."]}, "run_times": ["a search for a fragment's layers with the learned potential PET-MAD (197 atoms): 11,168 s on 16 vCPUs (AMD EPYC).", "anneals by molecular dynamics, and relaxations with a learned potential, and not DFT (147 atoms): 72 s on one shared H100.", "relaxations with a learned potential, and not DFT (147 atoms): 4 s on one shared H100.", "rev-vdW-DF2 relaxation of a slab in our DFT code, 5 runs (147 atoms): 308 to 706 s each on 16 vCPUs (AMD EPYC, Intel Xeon).", "rev-vdW-DF2 single point on a slab in our DFT code, with a search for lower electronic states, 3 runs (147 to 152 atoms): 45 to 595 s each on 16 vCPUs (AMD EPYC, Intel Xeon).", "a search for a fragment's poses with the learned potential PET-MAD (92 atoms): 499 s on 16 vCPUs (AMD EPYC).", "a search for a step's saddles with the learned potential PET-MAD, 2 runs (92 to 152 atoms): 617 to 2,275 s each on 16 vCPUs (AMD EPYC).", "a search for a fragment's poses among spectators with the learned potential PET-MAD (152 atoms): 2,460 s on 16 vCPUs (AMD EPYC).", "rev-vdW-DF2 search for a saddle and its ends in our DFT code, with the learned potential PET-MAD choosing the steps (152 atoms): 2,044 s on 16 vCPUs (Intel Xeon).", "r²SCAN+rVV10 single point on a slab in our DFT code, with a search for lower electronic states, 2 runs (147 to 152 atoms): 237 to 559 s each on 16 vCPUs (AMD EPYC, Intel Xeon).", "optB88-vdW single point on a slab in our DFT code, with a search for lower electronic states, 2 runs (147 to 152 atoms): 132 to 154 s each on 16 vCPUs (AMD EPYC, Intel Xeon).", "RPBE single point on a slab in our DFT code, with a search for lower electronic states, 2 runs (147 to 152 atoms): 90 to 145 s each on 16 vCPUs (AMD EPYC, Intel Xeon).", "rev-vdW-DF2 force constants of an adsorbate by finite differences in our DFT code (152 atoms): 639 s on 16 vCPUs (AMD EPYC)."]}